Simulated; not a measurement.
{"formula": "MgCuAu6", "space_group": "P4/mmm", "property": "electric field gradients and quadrupole couplings", "method": {"name": "r²SCAN", "program": "dft", "known_error": "These runs use's own PAW data, which differ from the ground state's."}, "notes": ["The gradients are for atoms at rest. Vzz is the tensor's principal value of largest size. A coupling is the size of eQVzz/h, for the isotope's tabulated quadrupole moment Q (Stone, IAEA, INDC(NDS)-0833, 2021). A site's number counts its element's sites in the structure's order.", "Spin–orbit coupling is left out, which can move the gradients at and beside Au. In our tests it moved some heavy elements' by next to nothing, and Bi's in Bi₂Se₃ by over half."], "caution": "Some of these results are doubtful; see the notes after them.", "structure": {"cell": {"a": 5.755, "c": 4.029}, "sites": [["Mg", "1a", 0, 0, 0], ["Cu", "1c", 0.5, 0.5, 0], ["Au", "2f", 0, 0.5, 0], ["Au", "4k", 0.2527, 0.2527, 0.5]], "relaxed_in": "r²SCAN", "starting_structure": "a calculated one from the Alexandria database"}, "values": {"sites": {"Mg": {"Vzz_1e21_V_per_m2": -0.07, "asymmetry": 0.0, "isotope": "25Mg", "quadrupole_coupling_size_MHz": 0.348, "highest_NQR_line_MHz": 0.104}, "Cu": {"Vzz_1e21_V_per_m2": null}, "Au1": {"Vzz_1e21_V_per_m2": 8.27, "asymmetry": 0.76, "Vzz_axis": "at right angles to c (towards a neighbouring Mg)", "isotope": "197Au", "quadrupole_coupling_size_MHz": 109, "highest_NQR_line_MHz": 59.8}, "Au2": {"Vzz_1e21_V_per_m2": -7.36, "asymmetry": 0.1, "Vzz_axis": "at right angles to c", "isotope": "197Au", "quadrupole_coupling_size_MHz": 97.4, "highest_NQR_line_MHz": 48.8}}}, "ground_state": {"method": "r²SCAN", "program": "dft", "energy_above_hull_meV_per_atom": 19, "magnetic_order": "none"}, "notes_on_the_results": {"notes": ["In 10²¹ V/m², Vzz comes out as +0.24 (asymmetry 0.00) at Cu. That isn't given as a value, since it changes much with the k-points.", "By Löwdin's projections in the DFT code, Au1's d orbitals hold 9.77 electrons, and dxy + dx²−y² − (dxz + dyz)/2 − dz² is −0.01, with z along the axis of Vzz; Au2's d orbitals hold 9.77 electrons, and dxy + dx²−y² − (dxz + dyz)/2 − dz² is +0.02, with z along the axis of Vzz. These counts move charge from anions to cations, so they compare only between sites with like neighbours, and to about 0.03 electron. A positive imbalance makes Vzz more positive, but uneven p orbitals, which aren't counted, often outweigh it.", "The gradient at Au1 and Au2 is less sure than the known error says. Those of linear gold(I) were 11 to 38% too small, and those of square-planar gold(III) up to 1.9 mm/s off, most of all where the measured one is near zero.", "At Mg, a coarser mesh of k-points may change the gradient by up to a quarter, or by 0.04 × 10²¹ V/m² where it is small."]}, "run_times": {"this_property": ["r²SCAN single point with electric field gradients (8 atoms, 2,744 k-points): 94 s on 4 vCPUs (Intel Xeon).", "r²SCAN single point with electric field gradients on a coarser k-mesh as a check (8 atoms, 1,408 k-points): 1.8 min on 4 vCPUs (Intel Xeon).", "r²SCAN single point (8 atoms, 648 k-points): 31 s on 4 vCPUs (AMD EPYC).", "Together these used 16 vCPU-minutes."]}}